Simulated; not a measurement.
{"formula": "PrBS3", "space_group": "Pna2_1", "property": "Raman spectrum", "method": {"name": "harmonic modes at Γ, from force constants, Born charges and Raman tensors by perturbation theory in r²SCAN, with Placzek's formula for a powder's areas at 532 nm and 300 K, off resonance", "program": "Our DFT code, with our own scripts for the modes, their symmetries and their areas", "known_error": "In our tests on 40 insulators, half of 110 measured Raman lines were met within 1.4%, and nine in ten within 7%; the line of largest area was the one that is measured strongest in 8 of 10 crystals (whose spectra we took from memory), and no efficiency was set against a measured one."}, "notes": ["Strongest means of largest area. Widths aren't calculated, and a narrow line may stand taller.", "Only a few kinds of bond are examined in naming a mode's motion, so it may also stretch others.", "Our tests of these vibrations against measurement had no crystal with a partly filled 4f shell in the core.", "Stability away from Γ wasn't calculated.", "The remaining notes are on the crystal's structure and ground state.", "Pr is calculated as trivalent, with its 4f electrons held in the core, so their moment and levels are left out. Its PAW file is pslibrary's, regenerated with an added f projector that was set by agreement with VASP.", "The gap in r²SCAN is usually too narrow, but the 4f levels that are left out, above all Pr's and Tb's, can really lie inside a wide gap, and make the real one narrower still."], "caution": "Some of these results are doubtful; see the notes after them.", "structure": {"cell": {"a": 7.676, "b": 6.034, "c": 8.99}, "sites": [["Pr", "4a", 0.1144, 0.0713, 0], ["B", "4a", 0.146, 0.5963, 0.1715], ["S", "4a", -0.0017, 0.4039, 0.5133], ["S", "4a", 0.1725, 0.8348, 0.2937], ["S", "4a", 0.2041, 0.8665, 0.7022]], "relaxed_in": "r²SCAN", "starting_structure": "a measured one from the Crystallography Open Database"}, "values": {"lines_allowed_by_symmetry": 57, "strongest_line_cm-1": 172, "strongest_line_percent_of_area": 10, "strongest_line_efficiency_1e-9_per_cm_per_sr": 150, "total_efficiency_1e-9_per_cm_per_sr": 1400, "lines": [{"frequency_cm-1": 73, "symmetry": "A1", "area_percent_of_strongest": 7, "kinetic_energy_and_motion": "Pr 92%"}, {"frequency_cm-1": 76, "symmetry": "A2", "area_percent_of_strongest": 5, "kinetic_energy_and_motion": "Pr 91%"}, {"frequency_cm-1": 78, "symmetry": "B2", "area_percent_of_strongest": 8, "kinetic_energy_and_motion": "Pr 77%, S 21%"}, {"frequency_cm-1": 83, "symmetry": "A1", "area_percent_of_strongest": 10, "kinetic_energy_and_motion": "Pr 87%"}, {"frequency_cm-1": 91, "symmetry": "A2", "area_percent_of_strongest": 3, "kinetic_energy_and_motion": "Pr 70%, S 28%"}, {"frequency_cm-1": 94, "symmetry": "B1", "area_percent_of_strongest": 16, "kinetic_energy_and_motion": "Pr 86%"}, {"frequency_cm-1": 95, "symmetry": "B2", "area_percent_of_strongest": 43, "kinetic_energy_and_motion": "S 52%, Pr 45%; stretches Pr–S"}, {"frequency_cm-1": 108, "symmetry": "A2", "area_percent_of_strongest": 4, "kinetic_energy_and_motion": "Pr 90%"}, {"frequency_cm-1": 120, "symmetry": "B2", "area_percent_of_strongest": 7, "kinetic_energy_and_motion": "Pr 73%, S 26%"}, {"frequency_cm-1": 120, "symmetry": "A1", "area_percent_of_strongest": 17, "kinetic_energy_and_motion": "S 86%; shifts BS₃ groups"}, {"frequency_cm-1": 123, "symmetry": "A2", "area_percent_of_strongest": 7, "kinetic_energy_and_motion": "S 81%; shifts BS₃ groups"}, {"frequency_cm-1": 132, "symmetry": "B1", "area_percent_of_strongest": 2, "kinetic_energy_and_motion": "S 71%, Pr 23%; stretches Pr–S"}, {"frequency_cm-1": 134, "symmetry": "B1", "area_percent_of_strongest": 1, "kinetic_energy_and_motion": "Pr 73%, S 25%"}, {"frequency_cm-1": 137, "symmetry": "B2", "area_percent_of_strongest": 4, "kinetic_energy_and_motion": "S 74%, Pr 20%"}, {"frequency_cm-1": 139, "symmetry": "A1", "area_percent_of_strongest": 13, "kinetic_energy_and_motion": "S 86%; shifts BS₃ groups"}, {"frequency_cm-1": 144, "symmetry": "B1", "area_percent_of_strongest": 5, "kinetic_energy_and_motion": "S 61%, Pr 31%; stretches Pr–S"}, {"frequency_cm-1": 146, "symmetry": "A1", "area_percent_of_strongest": 12, "kinetic_energy_and_motion": "S 65%, Pr 27%; stretches Pr–S"}, {"frequency_cm-1": 151, "symmetry": "A2", "area_percent_of_strongest": 2, "kinetic_energy_and_motion": "S 87%; turns BS₃ groups"}, {"frequency_cm-1": 153, "symmetry": "B1", "area_percent_of_strongest": 14, "kinetic_energy_and_motion": "S 86%; turns BS₃ groups"}, {"frequency_cm-1": 159, "symmetry": "B2", "area_percent_of_strongest": 13, "kinetic_energy_and_motion": "S 87%; shifts BS₃ groups"}, {"frequency_cm-1": 162, "symmetry": "A2", "area_percent_of_strongest": "<1", "kinetic_energy_and_motion": "S 81%; shifts BS₃ groups"}, {"frequency_cm-1": 169, "symmetry": "A2", "area_percent_of_strongest": 5, "kinetic_energy_and_motion": "S 88%; shifts BS₃ groups"}, {"frequency_cm-1": 172, "symmetry": "A1", "area_percent_of_strongest": 100, "kinetic_energy_and_motion": "S 94%; turns BS₃ groups"}, {"frequency_cm-1": 176, "symmetry": "B2", "area_percent_of_strongest": 39, "kinetic_energy_and_motion": "S 84%; stretches Pr–S"}, {"frequency_cm-1": 176, "symmetry": "B1", "area_percent_of_strongest": 16, "kinetic_energy_and_motion": "S 82%"}, {"frequency_cm-1": 186, "symmetry": "A2", "area_percent_of_strongest": "<1", "kinetic_energy_and_motion": "S 95%; turns BS₃ groups"}, {"frequency_cm-1": 191, "symmetry": "A1", "area_percent_of_strongest": 39, "kinetic_energy_and_motion": "S 92%; turns BS₃ groups"}, {"frequency_cm-1": 197, "symmetry": "B1", "area_percent_of_strongest": 6, "kinetic_energy_and_motion": "S 94%; turns BS₃ groups"}, {"frequency_cm-1": 198, "symmetry": "B2", "area_percent_of_strongest": 9, "kinetic_energy_and_motion": "S 90%; turns BS₃ groups"}, {"frequency_cm-1": 203, "symmetry": "A2", "area_percent_of_strongest": 28, "kinetic_energy_and_motion": "S 85%; stretches Pr–S"}, {"frequency_cm-1": 212, "symmetry": "A1", "area_percent_of_strongest": 34, "kinetic_energy_and_motion": "S 84%; turns BS₃ groups"}, {"frequency_cm-1": 223, "symmetry": "B2", "area_percent_of_strongest": 4, "kinetic_energy_and_motion": "S 94%; turns BS₃ groups"}, {"frequency_cm-1": 228, "symmetry": "B1", "area_percent_of_strongest": 43, "kinetic_energy_and_motion": "S 93%; turns BS₃ groups"}, {"frequency_cm-1": 273, "symmetry": "B2", "area_percent_of_strongest": 60, "kinetic_energy_and_motion": "S 94%; bends BS₃ groups"}, {"frequency_cm-1": 273, "symmetry": "A2", "area_percent_of_strongest": "<1", "kinetic_energy_and_motion": "S 95%; bends BS₃ groups"}, {"frequency_cm-1": 282, "symmetry": "B1", "area_percent_of_strongest": 12, "kinetic_energy_and_motion": "S 95%; bends BS₃ groups"}, {"frequency_cm-1": 284, "symmetry": "A1", "area_percent_of_strongest": 16, "kinetic_energy_and_motion": "S 94%; bends BS₃ groups"}, {"frequency_cm-1": 307, "symmetry": "A1", "area_percent_of_strongest": 41, "kinetic_energy_and_motion": "S 95%; bends BS₃ groups"}, {"frequency_cm-1": 315, "symmetry": "B1", "area_percent_of_strongest": 15, "kinetic_energy_and_motion": "S 97%; bends BS₃ groups"}, {"frequency_cm-1": 318, "symmetry": "B2", "area_percent_of_strongest": 6, "kinetic_energy_and_motion": "S 95%; bends BS₃ groups"}, {"frequency_cm-1": 333, "symmetry": "A2", "area_percent_of_strongest": "<1", "kinetic_energy_and_motion": "S 97%; bends BS₃ groups"}, {"frequency_cm-1": 430, "symmetry": "B2", "area_percent_of_strongest": 3, "kinetic_energy_and_motion": "B 74%, S 26%; bends BS₃ groups"}, {"frequency_cm-1": 434, "symmetry": "A2", "area_percent_of_strongest": 18, "kinetic_energy_and_motion": "B 62%, S 38%; bends BS₃ groups"}, {"frequency_cm-1": 434, "symmetry": "B1", "area_percent_of_strongest": 13, "kinetic_energy_and_motion": "B 68%, S 31%; bends BS₃ groups"}, {"frequency_cm-1": 435, "symmetry": "A1", "area_percent_of_strongest": 72, "kinetic_energy_and_motion": "B 61%, S 39%; bends BS₃ groups"}, {"frequency_cm-1": 458, "symmetry": "A2", "area_percent_of_strongest": "<1", "kinetic_energy_and_motion": "S 76%, B 24%; stretches B–S symmetrically"}, {"frequency_cm-1": 458, "symmetry": "B1", "area_percent_of_strongest": "<1", "kinetic_energy_and_motion": "S 83%, B 17%; stretches B–S symmetrically"}, {"frequency_cm-1": 461, "symmetry": "B2", "area_percent_of_strongest": "<1", "kinetic_energy_and_motion": "S 88%; stretches B–S symmetrically"}, {"frequency_cm-1": 462, "symmetry": "A1", "area_percent_of_strongest": 63, "kinetic_energy_and_motion": "S 74%, B 26%; stretches B–S symmetrically"}, {"frequency_cm-1": 813, "symmetry": "B2", "area_percent_of_strongest": 24, "kinetic_energy_and_motion": "B 84%, S 16%; stretches B–S antisymmetrically"}, {"frequency_cm-1": 816, "symmetry": "A1", "area_percent_of_strongest": 9, "kinetic_energy_and_motion": "B 85%; stretches B–S antisymmetrically"}, {"frequency_cm-1": 821, "symmetry": "B1", "area_percent_of_strongest": 6, "kinetic_energy_and_motion": "B 84%, S 16%; stretches B–S antisymmetrically"}, {"frequency_cm-1": 825, "symmetry": "A2", "area_percent_of_strongest": 25, "kinetic_energy_and_motion": "B 84%, S 16%; stretches B–S antisymmetrically"}, {"frequency_cm-1": 855, "symmetry": "A1", "area_percent_of_strongest": 45, "kinetic_energy_and_motion": "B 85%, S 15%; stretches B–S antisymmetrically"}, {"frequency_cm-1": 869, "symmetry": "A2", "area_percent_of_strongest": 7, "kinetic_energy_and_motion": "B 84%, S 16%; stretches B–S antisymmetrically"}, {"frequency_cm-1": 875, "symmetry": "B1", "area_percent_of_strongest": 14, "kinetic_energy_and_motion": "B 84%, S 16%; stretches B–S antisymmetrically"}, {"frequency_cm-1": 878, "symmetry": "B2", "area_percent_of_strongest": 2, "kinetic_energy_and_motion": "B 85%; stretches B–S antisymmetrically"}], "optical_modes_by_where_symmetry_allows_them": {"Raman": "15A2", "Raman and infrared": "14A1 + 14B1 + 14B2"}, "mean_electronic_permittivity": 6.08}, "ground_state": {"method": "r²SCAN", "program": "our DFT code", "energy_above_hull_meV_per_atom": 0, "magnetic_order_without_4f_moments": "none"}, "notes_on_the_results": {"notes": ["The line at 435 cm⁻¹ is 72% as strong as the strongest, so the calculation's error could make them change places.", "In the vibration at 172 cm⁻¹, with the largest move of an atom taken as 0.1 Å, the first-order changes of length include −0.08 to +0.09 Å for Pr–S (2.90 to 3.28 Å long, and changing most at 3.07).", "For the three strongest lines, the sites with at least 15% of the kinetic energy are: S1 (48%) and S3 (44%) in the A1 line at 172 cm⁻¹; B (61%) and S1 (15%) in the A1 line at 435 cm⁻¹; S3 (26%), B (26%), S2 (24%) and S1 (24%) in the A1 line at 462 cm⁻¹. An element's sites are numbered in the structure's order.", "With a least direct gap of only 2.79 eV in r²SCAN, the Raman strengths are rough, and in our test a gap of 1.2 eV gave ZnO the wrong strongest line. They grow fast as a gap narrows, so any error in the gap shows in them, and a laser of 2.33 eV that is near the real gap, or above it, gives other strengths, by resonance.", "Polar modes are given at their transverse frequencies, with only the Raman area that is scattered within about 15 cm⁻¹ of those. Their longitudinal and oblique waves scatter at other frequencies, up to 891 cm⁻¹, and are left out of the lines, the total and the shares."]}, "run_times": {"this_property": ["Our DFT code, r²SCAN DFPT Γ-point phonons, permittivity and Born charges with their ground state (20 atoms, 54 k-points, 96-point k-mesh for the field's response in a reduced basis): 11 min on 16 vCPUs (AMD EPYC).", "Our DFT code, r²SCAN DFPT Raman tensors and χ⁽²⁾ with their ground state (20 atoms, 36 k-points, 144-point k-mesh for the field's response in a reduced basis): 11 min on 16 vCPUs (AMD EPYC).", "Together these used 6.0 vCPU-hours."]}}